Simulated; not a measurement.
{"reaction": "[InCl2(NEt2)]2 → 2 InCl2(NEt2)", "what": "Splitting the dimer of dichloro(diethylamido)indium, in the gas", "ligands": {"NEt2": "diethylamido"}, "about": "Each species is calculated as one uncharged molecule in vacuum, in its lowest form found, whatever its form in a real solid, liquid or vapour. Molecules are chosen to fill series, and some have never been made.", "series": ["Splitting the dimer of MCl2(NEt2), in the gas", "Splitting the dimer of In(NEt2)Z2, in the gas", "Splitting the dimer of InCl2Z, in the gas"], "method": {"program": "The DFT code, in Gaussian basis sets, with all electrons and scalar relativity (X2C).", "structures": "Shapes, conformers and spins were searched with the learned potential OrbMol-v2. The lowest few of each spin were then relaxed in PBE0-D3(BJ), which also gave the harmonic vibrations. That used x2c-TZVPPall on C and H, and the energies' basis on other atoms.", "energies": "Single points on those structures, each with a search for lower electronic states, in x2c-TZVPPall (quadruple zeta from K on) with added diffuse functions, and with no counterpoise correction. Open shells are unrestricted, and so is a singlet where that lowers it. Each species has the spin that is lowest in ωB97M-V, which is the main method. ωB97M(2) is a double hybrid.", "CCSD(T)": "On restricted Hartree–Fock orbitals, in x2c-TZVPPall, plus MP2's change on going to x2c-QZVPPall with added diffuse functions. Hf to Hg instead have cc-pwCVTZ-PP and cc-pwCVQZ-PP, with core potentials. The valence is correlated, with any shells just under it, and the rest is frozen. It isn't extrapolated to a complete basis.", "thermal_terms": "An ideal gas at 1 bar, of rigid rotors with PBE0-D3(BJ)'s unscaled harmonic vibrations. The entropy of modes under about 100 cm⁻¹ is damped by Grimme's formula. Only one conformer counts, so entropies and free energies of floppy molecules are rough. All the methods share these terms, and the spin–orbit shift.", "charges_and_bond_orders": "Intrinsic charges and spin populations come from the DFT code's own form of intrinsic atomic orbitals, and bond orders are Wiberg–Mayer indices in similar orbitals.", "spin_orbit_coupling": "Its shift is that of self-consistent two-component PBE0, in a triple-zeta basis with spin–orbit core potentials on heavy atoms. A light degenerate radical has its first-order lowering instead, and a free F, Cl or Br atom has its hydride's shift plus that lowering (an atom's from the DFT code's built-in PBE atom)."}, "check_against_measurements": "This reaction counts as unchecked, as the check had too few cases like it. On 20 measured enthalpies of splitting dimers (halides of Li, Na, K, Al, Ga, In, Sn and Fe, and Al2Me6), ωB97M-V is off by a mean of 5 kJ/mol (3.1%), and passes the marks that were set beforehand.", "check_of_the_search": "Of 139 random reactions that were searched again, with 2.5 times the effort and other random starts, 0 of 263 species and 2 of 32 saddles came out over 4 kJ/mol lower. The largest fall in a barrier was 41 kJ/mol (13%). The reaction enthalpies moved by a mean of 0.1 kJ/mol (0.04%). That leaves out 1 whose repeat hadn't ended.", "products_less_reactants": {"enthalpy_at_298_K_kJ_per_mol": {"ωB97M-V": 258.7, "PBE0-D3(BJ)": 247.3, "r²SCAN-D4": 247.9, "ωB97M(2)": 263.1, "CCSD(T)": 264.3}, "agreement": "The 5 values agree on its sign. They span 17 kJ/mol, or 7% of ωB97M-V's.", "its_parts_kJ_per_mol": {"ωB97M-V electronic energy": 268.2, "spin–orbit shift": -0.1, "PBE0-D3(BJ) zero-point energy": -11.1, "heating to 298 K": 1.8}, "PBE0-D3(BJ)_entropy_at_298_K_J_per_mol_K": 252, "ωB97M-V_Gibbs_energy_at_1_bar_kJ_per_mol": {"298 K": 184, "500 K": 134, "700 K": 86}, "D3(BJ)_dispersion's_part_of_PBE0's_value_kJ_per_mol": 48.5}, "ceilings_on_the_rate": {"method": "A rough ceiling, as no path was searched: the equilibrium constant, times the rate at which the two products would rejoin if every collision of hard spheres 5 Å across did so, and at most kT/h. A barrier to rejoining, a change of spin or the need to line up makes the real rate lower, perhaps by powers of ten. It's the forward rate alone, in the high-pressure limit, so a small molecule at a reactor's pressure can be far slower, and a surface far faster. The rates aren't checked against measurements, and an error of 10 kJ/mol changes one 8-fold at 300 °C. The methods share their entropies, whose error can be tenfold too, and isn't in the spread.", "200 °C": {"log10_of_the_rate_per_s": {"ωB97M-V": -6.3, "PBE0-D3(BJ)": -5.0, "r²SCAN-D4": -5.1, "ωB97M(2)": -6.7, "CCSD(T)": -6.9}, "spread_across_methods_in_powers_of_ten": 1.9, "in_ωB97M-V": {"set_by": "the products' parting", "ΔH_kJ_per_mol": 256, "log10_of_the_prefactor_of_exp(−ΔH/RT)_per_s": 22.0}}, "300 °C": {"log10_of_the_rate_per_s": {"ωB97M-V": -1.4, "PBE0-D3(BJ)": -0.4, "r²SCAN-D4": -0.4, "ωB97M(2)": -1.8, "CCSD(T)": -1.9}, "spread_across_methods_in_powers_of_ten": 1.5, "in_ωB97M-V": {"set_by": "the products' parting", "ΔH_kJ_per_mol": 255, "log10_of_the_prefactor_of_exp(−ΔH/RT)_per_s": 21.8}}, "400 °C": {"log10_of_the_rate_per_s": {"ωB97M-V": 2.0, "PBE0-D3(BJ)": 2.9, "r²SCAN-D4": 2.8, "ωB97M(2)": 1.7, "CCSD(T)": 1.6}, "spread_across_methods_in_powers_of_ten": 1.3, "in_ωB97M-V": {"set_by": "the products' parting", "ΔH_kJ_per_mol": 253, "log10_of_the_prefactor_of_exp(−ΔH/RT)_per_s": 21.7}}}, "species": [{"species": "[InCl2(NEt2)]2", "name": "dichloro(diethylamido)indium dimer", "formula": "C8H20Cl4In2N2", "spin": "singlet", "starts_relaxed": {"by the learned potential": 80, "by DFT, until clearly higher": 3}, "in_PBE0-D3(BJ)": {"bonds_to_the_centre": [{"ligand": "Cl", "count": 4, "distances_Å": {"In–Cl": 2.337}, "bond_order": 0.84, "relaxed_force_constant_N_per_m": 195, "ligand's_intrinsic_charge_e": -0.4}, {"ligand": "NEt2", "count": 2, "binds": "bridging", "distances_Å": {"In–N": [2.196, 2.198]}, "sum_of_those_bonds'_orders": 1.05, "ligand's_intrinsic_charge_e": -0.17}], "angles_degrees": {"Cl–In–Cl": [120], "Cl–In–N": [111], "N–In–N": [88]}, "distance_between_the_centres_Å": 3.173, "bond_order_between_the_centres": 0.04, "centre's_charge_e": {"intrinsic": 0.96, "Bader": 1.64}, "dipole_moment_D": 0.38, "highest_filled_level_eV": -7.86, "orbital_gap_eV": 6.13, "zero_point_energy_kJ_per_mol": 749.2, "entropy_at_298_K_J_per_mol_K": 687, "strongest_harmonic_infrared_bands_[cm⁻¹,km/mol]": [[337, 81], [372, 114], [588, 101], [1176, 87], [1417, 87]], "atoms_Å": "In 0.000 0.000 0.000; Cl -0.912 0.855 1.975; Cl 0.916 -2.141 -0.038; C -2.405 -0.693 -3.741; C -1.586 -0.911 -2.486; N -1.362 0.317 -1.693; C -2.613 0.991 -1.283; C -3.573 0.107 -0.514; H -2.456 -1.624 -4.308; H -1.948 0.058 -4.390; H -3.427 -0.384 -3.519; H -0.607 -1.313 -2.755; H -2.062 -1.670 -1.858; H -3.113 1.403 -2.165; H -2.338 1.850 -0.665; H -3.098 -0.325 0.370; H -3.968 -0.703 -1.127; H -4.418 0.704 -0.170; In 0.033 1.698 -2.680; Cl 0.987 0.685 -4.558; Cl -0.839 3.855 -2.817; C 2.274 2.572 1.121; C 1.455 2.707 -0.146; N 1.349 1.460 -0.935; C 2.658 0.880 -1.301; C 3.556 1.823 -2.075; H 2.224 3.504 1.685; H 1.887 1.780 1.765; H 3.325 2.368 0.913; H 0.441 3.023 0.110; H 1.869 3.502 -0.773; H 3.172 0.536 -0.398; H 2.468 -0.014 -1.900; H 3.069 2.181 -2.985; H 3.859 2.686 -1.481; H 4.462 1.296 -2.378"}}, {"species": "InCl2(NEt2)", "name": "dichloro(diethylamido)indium", "formula": "C4H10Cl2InN", "spin": "singlet", "starts_relaxed": {"by the learned potential": 32, "by DFT, until clearly higher": 3}, "in_PBE0-D3(BJ)": {"bonds_to_the_centre": [{"ligand": "Cl", "count": 1, "distances_Å": {"In–Cl": 2.31}, "bond_order": 0.9, "relaxed_force_constant_N_per_m": 215, "ligand's_intrinsic_charge_e": -0.36}, {"ligand": "Cl", "count": 1, "distances_Å": {"In–Cl": 2.324}, "bond_order": 0.88, "relaxed_force_constant_N_per_m": 205, "ligand's_intrinsic_charge_e": -0.38}, {"ligand": "NEt2", "count": 1, "distances_Å": {"In–N": 1.996}, "bond_order": 0.95, "relaxed_force_constant_N_per_m": 274, "ligand's_intrinsic_charge_e": -0.24}], "angles_degrees": {"Cl–In–Cl": [114], "Cl–In–N": [114, 131]}, "centre's_charge_e": {"intrinsic": 0.99, "Bader": 1.6}, "dipole_moment_D": 3.69, "highest_filled_level_eV": -6.68, "orbital_gap_eV": 4.75, "zero_point_energy_kJ_per_mol": 369.0, "entropy_at_298_K_J_per_mol_K": 469, "strongest_harmonic_infrared_bands_[cm⁻¹,km/mol]": [[373, 71], [1185, 54], [1233, 53], [2981, 68], [3000, 84]], "atoms_Å": "In 0.000 0.000 0.000; Cl 0.802 0.509 2.105; Cl -2.319 -0.074 -0.144; C 0.050 0.550 -3.756; C 0.151 -0.692 -2.885; N 0.941 -0.529 -1.678; C 2.370 -0.453 -1.889; C 3.156 -0.356 -0.603; H -0.443 1.360 -3.212; H -0.537 0.342 -4.653; H 1.031 0.903 -4.076; H -0.856 -1.015 -2.608; H 0.588 -1.515 -3.467; H 2.679 -1.356 -2.435; H 2.633 0.399 -2.532; H 2.937 0.570 -0.064; H 4.227 -0.365 -0.809; H 2.935 -1.195 0.061"}}], "notes_on_the_results": {"remarks": ["The dimer is bridged by 2 NEt2."]}, "run_times": ["search over shapes, conformers and spins, with the learned potential OrbMol-v2, 2 runs (18 to 36 atoms): 158 to 701 s each on 4 vCPUs (AMD EPYC).", "PBE0-D3(BJ) relaxations and vibrations, in the DFT code (36 atoms): 1,777 s on 16 vCPUs (AMD EPYC).", "single points in four functionals, with PBE0's charges and bond orders, in the DFT code (36 atoms): 349 s on 16 vCPUs (AMD EPYC).", "PBE0-D3(BJ) relaxations and vibrations, in the DFT code (18 atoms): 337 s on 8 vCPUs (AMD EPYC).", "single points in four functionals, with PBE0's charges and bond orders, in the DFT code (18 atoms): 149 s on 8 vCPUs (AMD EPYC).", "PBE0 single points without and with spin–orbit coupling, in the DFT code (36 atoms): 45 s on 16 vCPUs (AMD EPYC).", "CCSD(T) in a triple-zeta basis, and MP2 in a quadruple-zeta one, in the DFT code (36 atoms): 183 s on one H200.", "PBE0 single points without and with spin–orbit coupling, in the DFT code (18 atoms): 18 s on 8 vCPUs (AMD EPYC).", "CCSD(T) in a triple-zeta basis, and MP2 in a quadruple-zeta one, in the DFT code (18 atoms): 287 s on 32 vCPUs (AMD EPYC)."]}